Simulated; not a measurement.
{"formula": "CeO2", "space_group": "Fm-3m", "property": "an insulator's quasiparticle gap, as photoemission measures it", "method": {"name": "G₀W₀, starting from the crystal as relaxed in r²SCAN", "program": "dft", "settings": {"start": "PBE"}, "as_run": ["G₀W₀ from PBE, by the DFT code, on the structure that r²SCAN relaxed in the DFT code, with the screening's full dependence on frequency and without spin–orbit coupling or phonons."], "by_quantity": ["band gap, least direct gap: G₀W₀ from PBE"], "in_general": "One step of many-body perturbation theory corrects a starting functional's band edges for screened exchange and correlation. Excitons, phonons and spin–orbit coupling, which usually lower absorption edges, are left out. Started from r²SCAN it averaged 0.1 eV above 24 simple solids' measured gaps, and started from HSE06 0.3, scattering by 0.2. Those tests extrapolated the basis, where this calculation takes the DFT code's correction for it, and their errors needn't hold where compact d or f levels form a band edge. The DFT code calculates the quasiparticle levels. Our own scripts extrapolate them in k-points, apply the DFT code's correction for the incomplete basis, interpolate the corrections onto the crystal's denser bands, and for heavy atoms may estimate spin–orbit coupling from its effect in r²SCAN.", "caveats": ["One step of GW depends on its start. From PBE it usually leaves gaps too narrow, most with shallow filled d levels, or where it more than doubles PBE's gap."]}, "notes": ["G₀W₀ from PBE, by the DFT code, on the structure that r²SCAN relaxed in the DFT code, with the screening's full dependence on frequency and without spin–orbit coupling or phonons."], "caution": "Some of these results are doubtful; see the notes after them.", "structure": {"cell": {"a": 5.438}, "sites": [["Ce", "4a", 0, 0, 0], ["O", "8c", 0.25, 0.25, 0.25]], "relaxed_in": "r²SCAN", "starting_structure": "a measured one from the Crystallography Open Database"}, "values": {"band_gap_by_G₀W₀_from_PBE_in_eV": 3.43, "least_direct_gap_by_G₀W₀_from_PBE_in_eV": 3.53, "excess_of_the_least_direct_gap_over_the_band_gap_by_G₀W₀_from_PBE_in_eV": 0.11}, "notes_on_the_results": {"notes": ["Band gap by G₀W₀: 3.43 eV, indirect, from a point near k = (0.5, 0.5, 0) to L. The least direct gap is 3.53 eV, at a point near k = (0.53, 0.53, 0). Here k is in the reciprocal axes of the conventional cell.", "In PBE, G₀W₀'s two edge states lie 1.94 eV apart. With bare exact exchange in place of PBE's exchange and correlation they would lie 19.0 eV apart, so screening takes back 15.6 eV. The quasiparticles' weights Z are 0.69 at the top and 0.58 at the bottom.", "Convergence: 128 k-points, with the screening and the empty bands cut off at 100 eV, give an unconverged 4.02 eV between the final edge states. Extrapolating the mesh, from 64 and 128 points, changes that by −0.02 eV. The DFT code's own correction for the incomplete basis, taken from two further runs on that finer mesh, one without it and one with it and with the program's own choice of bands and screening cutoff, changes those states' separation by −0.57 eV. The numerical error is about ±0.25 eV, mostly from the basis. That error's share from the basis isn't measured for this crystal, but is taken as 40% of the correction, and at least 0.25 eV.", "A quasiparticle's weight is so low that the one-step correction is unreliable. The compact f levels of Ce converge very slowly with the basis in GW, so where they form a band edge, the gap rests on the DFT code's correction for that basis, and may be off by a few tenths of an eV. An empty f level of Ce may form the conduction bottom. Spin–orbit coupling narrows r²SCAN's gap by 0.07 eV."], "on_the_method": {"caveats": ["A quasiparticle's weight is so low that the one-step correction is unreliable. The compact f levels of Ce converge very slowly with the basis in GW, so where they form a band edge, the gap rests on the DFT code's correction for that basis, and may be off by a few tenths of an eV. An empty f level of Ce may form the conduction bottom.", "The numerical error is about ±0.25 eV, mostly from the basis. That error's share from the basis isn't measured for this crystal, but is taken as 40% of the correction, and at least 0.25 eV."], "uncertainty_of_the_calculation": {"band gap": "0.25 eV"}}}, "run_times": {"this_calculation": ["G₀W₀@PBE quasiparticle energies with their ground state, 2 runs (3 atoms, 103 bands, 100 eV screening cutoff): 13 s (4×4×4 k-mesh) and 45 s (128 k-points) on 4 vCPUs (AMD EPYC).", "G₀W₀@PBE quasiparticle energies without the basis correction, with their ground state (3 atoms, 128 k-points, 103 bands, 100 eV screening cutoff): 29 s on 4 vCPUs (Intel Xeon).", "G₀W₀@PBE quasiparticle energies with the basis correction, with their ground state (3 atoms, 128 k-points, 101 bands, 101 eV screening cutoff): 34 s on 4 vCPUs (Intel Xeon).", "r²SCAN single point with band energies, 2 runs (3 atoms, 6×6×6 k-mesh): 1 s (bands at 3 k-points) and 4 s (bands at 8 k-points) on 4 vCPUs (Intel Xeon).", "r²SCAN+SOC single point with band energies (3 atoms, 6×6×6 k-mesh, with a search for the band edges over many further k-points): 26 s on 4 vCPUs (Intel Xeon).", "Together these used 10 vCPU-minutes."]}}